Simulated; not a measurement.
{"formula": "Cs7NbIn3As5", "space_group": "P-1", "property": "refractive index and optical absorption", "method": {"name": "r²SCAN+rVV10 by independent particles, moved to HSE06's gap, without excitons, local fields, phonons or spin–orbit coupling", "program": "dft", "known_error": "In our tests on 54 crystals with direct gaps over 1.2 eV, it missed the refractive index measured below the gap by 3% on average, while Abbe numbers were about a quarter too high, and absorption near the edge was often only half the measured."}, "notes": ["The onsets share the error of HSE06's gap. In our tests on 150 semiconductors to which it gave 1 to 4 eV, HSE06 missed the measured gap by 0.3 eV on average, and was up to about 1 eV too narrow in ionic ones.", "Coordinates of k are in the reciprocal axes of the conventional cell.", "The remaining notes are on the crystal's structure and ground state.", "The gap in r²SCAN+rVV10 is typically 20 to 30% too narrow, by our tests."], "caution": "Some of these results are doubtful; see the notes after them.", "structure": {"cell": {"a": 8.802, "b": 9.618, "c": 14.737, "alpha": 85.31, "beta": 86.36, "gamma": 86.73}, "sites": [["Cs", "2i", 0.1755, 0.1376, 0.3581], ["Cs", "2i", 0.1923, 0.6838, 0.8743], ["Cs", "2i", 0.2425, 0.5114, 0.4669], ["Cs", "2i", 0.2537, 0.9934, 0.0262], ["Cs", "2i", 0.2679, 0.7529, 0.2531], ["Cs", "2i", 0.3047, 0.8376, 0.5983], ["Cs", "2i", 0.3047, 0.4228, 0.1128], ["Nb", "2i", 0.3553, 0.1061, 0.7716], ["In", "2i", 0.0693, 0.31, 0.8683], ["In", "2i", 0.0913, 0.2225, 0.6232], ["In", "2i", 0.3698, 0.4524, 0.7044], ["As", "2i", 0.0451, 0.4898, 0.7023], ["As", "2i", 0.0825, 0.0474, 0.7876], ["As", "2i", 0.3861, 0.2984, 0.876], ["As", "2i", 0.4102, 0.2058, 0.6092], ["As", "2i", 0.4859, 0.0993, 0.1919]], "relaxed_in": "r²SCAN+rVV10", "starting_structure": "a measured one from the Crystallography Open Database"}, "values": {"refractive_index_at_long_wavelengths": 2.7, "electronic_permittivity": 7.27, "refractive_index_at_589_nm": 3.29, "refractive_index_at_589_nm_by_polarisation": {"at 41° from b": 3.0, "at 40° from c": 3.13, "at 43° from a": 3.72}, "birefringence_at_long_wavelengths": 0.218, "birefringence_at_589_nm": 0.723, "abbe_number": null, "onset_of_direct_absorption_at_1_per_μm_eV": 1.73, "onset_above_band_gap_eV": 0.06, "onset_of_direct_absorption_at_10_per_μm_eV": 2.04, "direct_absorption_at_589_nm_per_μm": 11, "efficiency_of_an_ideal_solar_cell_0.5_μm_thick_by_direct_absorption_percent": 27.1}, "ground_state": {"method": "r²SCAN+rVV10", "program": "dft", "energy_above_hull_meV_per_atom": 0, "magnetic_order": "none"}, "notes_on_the_results": {"notes": ["Every transition is moved up by 0.27 eV, which makes the least direct gap 1.70 eV, as in HSE06. The band gap in HSE06 is 1.66 eV, and without phonons nothing is absorbed between the two.", "The transition across r²SCAN+rVV10's least direct gap, at a point near k = (−0.06, 0.29, 0.36), is weak: its Kane energy 2|p|²/m is 0.04 eV, as a mean over polarisations. The first transition at that point whose mean Kane energy is 1 eV or more lies 1.26 eV higher.", "Some polarisation reaches 1 per μm at 1.70 eV, and at 1.82 eV all of them do, a spread of 0.12 eV. The first polarisation lies at 23° from b and the last nearly perpendicular to the bc plane, 85° apart.", "Up to 9 eV, the mean ε₂, smoothed by 0.1 eV, has a peak of 9.8 at 3.7 eV.", "Light of 589 nm lies above the direct gap, so the index there is the real part of a complex one, which we haven't tested and which can change fast with the wavelength. The mean index rises by 0.1817 from 656 to 486 nm, for an Abbe number of 12.6, which doesn't count, since the crystal absorbs at or near those wavelengths.", "Sunlight (AM1.5G) offers 23.6 mA/cm² above the band gap of 1.66 eV, of which a film 500 nm thick on a mirror, with no reflection at its front, absorbs 21.6. With only the radiative loss of a perfect absorber with that gap, a film's efficiency would be 27.1%."]}, "run_times": {"this_property": ["HSE06 single point with band energies (32 atoms, 4 k-points, bands at 8 k-points): 78 s on 32 vCPUs (AMD EPYC).", "r²SCAN+rVV10 single point with independent-particle optics (32 atoms, 18 k-points, 407 bands, k·p interpolation between the k-points): 1.9 min on 16 vCPUs (AMD EPYC).", "r²SCAN+rVV10 single point with independent-particle optics (32 atoms, 18 k-points, 1 k-point for the optics, 65 empty bands): 64 s on 16 vCPUs (AMD EPYC).", "Together these used 89 vCPU-minutes."]}}